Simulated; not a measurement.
{"formula": "Cs3TiF7", "space_group": "P4/mbm", "property": "elastic stiffness", "method": {"name": "r²SCAN, from the stresses under strains of about 1% with the atoms relaxed, at 0 K", "program": "dft", "known_error": "In our tests of r²SCAN on semiconductors and insulators without moments, the bulk modulus was typically 6% from the measured one (167 crystals), and the shear modulus 4%, mostly too high (57)."}, "notes": ["The constants are the independent ones, in Voigt's notation, with x along a and y in the plane of a and b.", "The first three moduli are a polycrystal's, as Hill's means of Reuss's and Voigt's bounds, and they give the sound speeds and the Debye temperature. The hydrostatic bulk modulus is a single crystal's, in the limit of zero pressure. The minimum conductivity is Cahill's estimate of what vibrations alone would carry in the same solid fully disordered, at high temperature, and isn't the crystal's.", "An elastically stable crystal can still have unstable vibrations.", "The remaining notes are on the crystal's structure and ground state.", "The gap of a halide in r²SCAN is typically 25 to 35% too narrow, by our tests."], "caution": "Some of these results are doubtful; see the notes after them.", "structure": {"cell": {"a": 8.41, "c": 6.311}, "sites": [["Cs", "2a", 0, 0, 0], ["Cs", "4h", 0.191, 0.691, 0.5], ["Ti", "2d", 0, 0.5, 0], ["F", "2b", 0, 0, 0.5], ["F", "4g", 0.1573, 0.6573, 0], ["F", "8k", 0.3898, 0.8898, 0.2123]], "relaxed_in": "r²SCAN", "starting_structure": "a measured one from the Crystallography Open Database"}, "values": {"bulk_modulus_GPa": 25.7, "shear_modulus_GPa": 10.7, "young_modulus_GPa": 28.3, "poisson_ratio": 0.32, "elastically_stable": true, "elastic_constants_GPa": {"C11": 29.6, "C12": 22.5, "C13": 20.7, "C33": 48.2, "C44": 17.0, "C66": 14.4}, "density_g_per_cm3": 4.31, "hydrostatic_bulk_modulus_GPa": 25.2, "bulk_modulus_bounds_GPa": [25.2, 26.1], "shear_modulus_bounds_GPa": [8.9, 12.6], "universal_anisotropy_index": 2.1, "bulk_over_shear_modulus": 2.39, "young_moduli_along_x_y_z_GPa": [11.8, 11.8, 31.8], "linear_compressibilities_along_x_y_z_per_TPa": [16.6, 16.6, 6.47], "longitudinal_sound_speed_km_per_s": 3.04, "transverse_sound_speed_km_per_s": 1.58, "mean_sound_speed_km_per_s": 1.77, "debye_temperature_K": 193, "minimum_lattice_thermal_conductivity_W_per_m_K": 0.46}, "ground_state": {"method": "r²SCAN", "program": "dft", "energy_above_hull_meV_per_atom": 0, "magnetic_order": "none"}, "notes_on_the_results": {"notes": ["The crystal is so anisotropic that its polycrystal's shear modulus, and what follows from that, is only a rough guide."]}, "run_times": {"this_property": ["r²SCAN relaxation in a fixed cell for the elastic constants, 5 runs (22 atoms, 54 k-points): from 10 s (1 step) to 25 s (4 steps) on 16 vCPUs (AMD EPYC), summing to 95 s."]}}